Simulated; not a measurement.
{"formula": "CdZn4S5", "space_group": "P3m1", "property": "point defect", "of": {"defect": "Cd vacancy", "site": ["Cd", "1a", 0, 0, 0.2094]}, "method": {"name": "r²SCAN supercell at one k-point, searched from several starting structures in PBEsol, corrected for its size, and set against HSE06's band edges", "program": "VASP 6.6.1, with our DFT code for the band edges and the permittivity, and pydefect 0.10.1 for the correction", "known_error": "This sort of defect wasn't checked systematically, but donors' levels deeper than 0.1 eV were 0.4 eV from measured ones on average, and anion vacancies' 0.6 eV, and localised holes were up to 0.8 eV too deep; formation energies were 0.5 eV off for Schottky and Frenkel pairs, nearly all in halides, and a like calculation of neutral oxygen vacancies was 0.8 eV off."}, "notes": ["The remaining notes are on the crystal's structure and ground state.", "The gap in r²SCAN is typically 20 to 30% too narrow, by our tests."], "caution": "Some of these results are doubtful; see the notes after them.", "structure": {"cell": {"a": 3.864, "c": 31.972}, "sites": [["Cd", "1a", 0, 0, 0], ["Cd", "1a", 0, 0, 0.2094], ["Zn", "1a", 0, 0, 0.4092], ["Zn", "1a", 0, 0, 0.6029], ["Zn", "1a", 0, 0, 0.7966], ["Zn", "1b", "1/3", "2/3", 0.1027], ["Zn", "1b", "1/3", "2/3", 0.3123], ["Zn", "1b", "1/3", "2/3", 0.506], ["Zn", "1b", "1/3", "2/3", 0.6998], ["Zn", "1b", "1/3", "2/3", 0.8932], ["S", "1a", 0, 0, 0.0791], ["S", "1a", 0, 0, 0.2885], ["S", "1a", 0, 0, 0.4822], ["S", "1a", 0, 0, 0.676], ["S", "1a", 0, 0, 0.8697], ["S", "1b", "1/3", "2/3", 0.1754], ["S", "1b", "1/3", "2/3", 0.3854], ["S", "1b", "1/3", "2/3", 0.5791], ["S", "1b", "1/3", "2/3", 0.7728], ["S", "1b", "1/3", "2/3", 0.9659]], "relaxed_in": "r²SCAN", "starting_structure": "a calculated one from the Materials Project"}, "values": {"host_band_gap_eV": 2.56, "stable_charges": [2, 0, -1, -2], "further_charges_may_be_stable": true, "transition_levels": [{"charges": "+2/0", "above_valence_band_eV": 0.13, "below_conduction_band_eV": 2.44}, {"charges": "0/-1", "above_valence_band_eV": null, "below_conduction_band_eV": null}, {"charges": "-1/-2", "above_valence_band_eV": 1.13, "below_conduction_band_eV": 1.43, "kind": "hole localised at the defect"}], "formation_energy_with_fermi_level_at_valence_band_top_eV": {"+2": 1.38, "0": 1.64, "-1": 2.07, "-2": 3.21}, "formation_energy_with_fermi_level_in_mid_gap_eV": 0.64, "growth_for_these_energies": {"favours_the_defect": "most", "chemical_potentials_from_elements_at_0_K_eV": {"Cd": -1.62}, "in_equilibrium_with": ["the phases into which the crystal would decompose, in its place", "elemental S", "solid CdS from the Materials Project"]}, "opposite_growth": {"chemical_potentials_from_elements_at_0_K_eV": {"Cd": 0.0}, "in_equilibrium_with": ["the phases into which the crystal would decompose, in its place", "elemental Cd"], "adds_to_formation_energy_eV": 1.62}, "unpaired_electrons": {"+2": 0, "0": 0, "-1": 1, "-2": 0}}, "ground_state": {"method": "r²SCAN", "program": "our DFT code", "energy_above_hull_meV_per_atom": 23, "magnetic_order": "none"}, "notes_on_the_results": {"notes": ["Charges from +2 to −2 were calculated, in a supercell of 180 atoms whose images lie 11.6 Å apart. There, at one mean-value k-point, away from Γ, VASP relaxed 24 defect structures with PBEsol, and then, with r²SCAN, the best at each charge that the defect held. A relaxation stops, often at its first step in the second functional, once it is predicted to gain under 4 meV more in the first or 8 meV in the second, and that gain is counted. One that runs out of steps may have up to 50 meV left. The size correction (after Kumagai and Oba) uses a static permittivity of 8.5 to 8.8 by axis. Of two sites it is on the one that is lowest at a charge of −2, by 0.31 eV in PBEsol. Its other charges were started only there, and on another site its levels may differ.", "Aligned by the mean electrostatic potential, HSE06's valence-band top lies 0.41 eV below r²SCAN's, and its conduction-band bottom 0.21 eV above r²SCAN's, whose gap is 1.95 eV with the supercell's settings. Unless it is said below, a deep level stays put while those edges move, so its depth changes by that edge's shift.", "The level (+2/0) takes more than one electron at once, and there the charge +1 lies at most 0.13 eV higher (which is what a free hole adds to the charge of 0), so the size of any negative U isn't known. The level (0/−1) isn't settled, since if the localised hole comes out too deep, it comes out too near the valence band. The crossing (0/−2) doesn't depend on that, and lies 0.78 eV above the valence-band top. At the level (−1/−2) the hole is localised on a single S (one with 2 Cd and 1 Zn neighbours). Its energy is taken from the orbital that it empties, in the distorted cell with that orbital filled, since r²SCAN would spread it out, and moves with the valence-band top from r²SCAN to HSE06. In our tests holes that spread this far over their neighbours came out 0.2 to 0.3 eV too deep in a cell of the usual size.", "At a charge of −2, its 4 nearest S (at first 2.48 to 2.53 Å away) move by 0.1 to 0.3 Å inwards. At a charge of 0, one S atom nearby moves 1.1 Å towards the site, and then has 1 S at 2.11 Å, 1 Zn at 2.44 Å and 1 Cd at 2.56 Å, while one other S atom moves 0.7 Å. At a charge of +2, one S atom nearby moves 2.0 Å, into the empty site, and then has 2 S at 2.06 Å. At a charge of −1 the defect has the localised hole. 47% of its orbital is on one S, with 26% in all on three more S nearby. The first S's bond to Zn, of 2.25 Å, lengthens by 0.07 Å, and its 2 bonds to Cd, of 2.43 Å, lengthen by 0.07 Å.", "These energies put the crystal 23 meV per atom above its competing phases of other formulas, which is within the functional's error, so it is taken as level with them, which narrows the chemical potentials' range or fixes them.", "The following capture's numbers are only for information, and aren't settled, since the carrier is loosely trapped, and in GaN such a one's emission came out 0.8 eV too low. At a charge of −1 the defect can capture an electron from the conduction-band bottom, which frees 1.43 eV. The atoms then move, by 3.1 amu^½ Å in mass-weighted distance, and give 0.31 eV to phonons, so the emission peaks at 1.12 eV. Of that relaxation, 0.04 eV is the correction for the cell's size, mostly for the ions' polarisation beyond it. The motion and its forces are only those within the cell. By the forces that set off that motion, the phonons' mean energy is 31 meV, and so the Huang–Rhys factor is 9.9. That makes the band 0.23 eV wide at half its height in the cold, and 0.31 eV at 300 K. The two states' parabolas cross 1.0 eV up, which is the classical barrier to capture without light. Any error in HSE06's gap passes into these energies.", "At a charge of 0 or above, the vacancy's holes can bond the anions around it in many ways. So further starting structures brought those anions together, or moved one towards the empty site. The most promising new structures, if any, were also relaxed in r²SCAN, and count where it finds them clearly lower. A still lower one isn't ruled out. That near the valence-band top, and at so high a charge, (+2/0) may not lie in the gap at all, given the error of the correction for the cell's size.", "These numbers aren't settled, and are only for information. Counted from the valence-band top, the runs put the level (0/−1) at 0.44 eV.", "With the Fermi level less than 0.96 eV below the conduction-band bottom its energy is below zero, so it would form until it had pushed the Fermi level back.", "The level (+2/0) lies inside r²SCAN's own valence band, and would leave the gap if it moved with that edge to HSE06's. Only the nearest neighbours are listed, so longer bonds may be left out. HSE06 often makes so wide a gap too narrow, by a few tenths of an eV or, in the widest, by over 2 eV, so levels may lie further from one edge or both than is given, and one just inside the true gap may be missed. The edges' error also passes into the formation energies of charged states, and of those with a shallow or localised carrier."]}, "run_times": {"this_property": ["Our DFT code, r²SCAN single point (20 atoms, 36 k-points): 11 s on 4 vCPUs (Intel Xeon 6975P-C).", "Our DFT code, HSE06 single point (20 atoms, 36 k-points): 73 s on 16 vCPUs (AMD EPYC).", "Our DFT code, r²SCAN single point with band energies (20 atoms, 64 k-points, bands at 4 k-points): 19 s on 4 vCPUs (AMD EPYC).", "Our DFT code, r²SCAN DFPT Γ-point phonons, permittivity and Born charges with their ground state (20 atoms, 49 k-points, further k-points of its own for the field's response): 2.2 min on 16 vCPUs (AMD EPYC).", "pydefect, finite-size charge corrections, 26 runs: 3 to 21 s each on 4 vCPUs, summing to 2.5 min.", "Its runs, timed or not, include those on the perfect crystal, and any on an element, but not those behind its hull of competing phases."]}}